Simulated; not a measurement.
{"formula": "Pt2Te", "space_group": "C2/m", "property": "relaxed structure and formation energy", "method": {"name": "r²SCAN", "program": "our DFT code", "known_error": "On compounds other than oxides and halides in our tests, it missed measured formation enthalpies by 0.06 eV per atom and volumes by 1.6% on average. Its competing phases and elements may have used any of our builds. Put on one zero, their energies agreed within 0.13 meV per atom in nine of ten, but about one magnetic run in fifty ended in another state."}, "notes": ["The values with spin–orbit coupling rest on a further run, with no atom moved. All the others leave it out. In our tests on six compounds, our DFT code and VASP differed by 0.01 eV per atom on average in the coupling's effect on the formation energy.", "The hull is built from a list of measured and predicted phases of these elements, in the same method. Most of those were relaxed by a learned potential and then loosely by DFT, which in a few left the potential's cell as it was.", "In our tests the cohesive energies of 22 transition metals missed by 0.4 eV per atom on average, and a compound carries its elements' errors in proportion.", "The states at the Fermi level are averaged over about 0.1 eV.", "A label such as Pt1 counts that element's sites, in the structure's order.", "The formation energy is relative to fcc Pt and trigonal Te.", "Our list of phases has no other structure of this formula, so none was compared."], "values": {"formation_energy_eV_per_atom": -0.18, "energy_above_hull_meV_per_atom": 75, "cohesive_energy_eV_per_atom": 4.72, "band_gap_eV": 0.0, "states_at_fermi_level_per_eV_per_atom": 0.43, "unenhanced_sommerfeld_coefficient_mJ_per_K2_per_mol_of_atoms": 1.02, "density_g_per_cm3": 14.82, "volume_Å3_per_atom": 19.34, "magnetic_order": "none", "formation_energy_with_spin_orbit_eV_per_atom": -0.127, "band_gap_with_spin_orbit_eV": 0.0, "states_at_fermi_level_with_spin_orbit_per_eV_per_atom": 0.46, "dimensions_of_bonding": 3, "is_polar": false, "nearest_neighbours_Å": {"Pt–Te": 2.61}, "neighbours": {"Pt1": "2 Te at 2.61 Å and 4 Pt (1 at 2.65, 1 at 2.68 and 2 at 2.69 Å) [4 more Te at 3.51 to 3.56 Å]", "Pt2": "4 Te (1 at 2.65, 1 at 2.72 and 2 at 3.02 Å) and 4 Pt (2 at 2.69 and 2 at 2.92 Å)", "Te": "6 Pt at 2.61 to 3.02 Å"}, "lowest_mixture_of_other_formulas": [{"formula": "PtTe", "space_group": "R-3m", "share_of_atoms": 0.667, "formation_energy_eV_per_atom": -0.381, "structure_is_from": "the Materials Project"}, {"formula": "Pt", "share_of_atoms": 0.333}], "energy_above_that_mixture_meV_per_atom": 75}, "structure": {"cell": {"a": 11.647, "b": 3.826, "c": 5.274, "beta": 99.16}, "sites": [["Pt", "4i", 0.0176, 0, 0.2576], ["Pt", "4i", 0.3181, 0, 0.672], ["Te", "4i", 0.3636, 0, 0.1945]], "relaxed_in": "r²SCAN", "before_relaxation": {"source": "a calculated one from the Alexandria database", "space_group": "C2/m", "cell": {"a": 11.729, "b": 3.884, "c": 5.277, "beta": 99.85}, "sites": [["Pt", "4i", 0.0201, 0, 0.259], ["Pt", "4i", 0.3166, 0, 0.6681], ["Te", "4i", 0.3664, 0, 0.1914]]}}, "notes_on_the_results": {"notes": ["DFT reaches this structure both by itself and after a learned potential has taken the relaxation's first steps. No distortion of lower symmetry was looked for, except any that an order of spins or orbitals brings, so the crystal may be unstable against one.", "Through its 2 Te, Pt1 shares an edge with 1 Pt, and corners with 8 Pt (Pt–Te–Pt 94 to 158°). Through its 4 Te, Pt2 shares edges with 5 Pt, and corners with 10 Pt (Pt–Te–Pt 79 to 158°).", "No lower state came from starting with parallel spins."]}, "run_times": {"relaxation_and_ground_state": ["The learned potential PET-MAD, first guess at the structure, which DFT may not use (6 atoms): 14 s on 4 vCPUs (AMD EPYC).", "Our DFT code, r²SCAN single point, 6 runs (6 atoms): from 9 s (72 k-points, spin-polarised) to 23 s (800 k-points) on 4 vCPUs (AMD EPYC), summing to 82 s.", "Our DFT code, r²SCAN relaxation, 3 runs (6 atoms): from 10 s (360 k-points, 7 steps) to 20 s (800 k-points, 9 steps) on 16 vCPUs (AMD EPYC), summing to 47 s.", "Our DFT code, r²SCAN relaxation (6 atoms, 128 k-points, 6 steps): 15 s on 4 vCPUs (AMD EPYC).", "Our DFT code, r²SCAN single point with band energies (6 atoms, 420 k-points, bands at 514 k-points): 11 s on 16 vCPUs (AMD EPYC).", "Our DFT code, r²SCAN single point with density of states (6 atoms, 192 k-points, 1,536-point k-mesh for the density of states): 11 s on 16 vCPUs (AMD EPYC).", "Our DFT code, r²SCAN+SOC single point with density of states (6 atoms, 192 k-points, 1,536-point k-mesh for the density of states): 27 s on 16 vCPUs (AMD EPYC).", "Together these used 33 vCPU-minutes."]}}